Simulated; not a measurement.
{"formula": "Ba2Pd6CuP", "space_group": "R-3m", "property": "electric field gradients and quadrupole couplings", "method": {"name": "r²SCAN", "program": "dft", "known_error": "In our tests on 74 crystals, 83 quadrupole couplings of various elements lay typically 10% from the measured ones, and within 25% four times in five, though small ones can be far off."}, "notes": ["The gradients are for atoms at rest. Vzz is the tensor's principal value of largest size. A coupling is the size of eQVzz/h, for the isotope's tabulated quadrupole moment Q (Stone, IAEA, INDC(NDS)-0833, 2021)."], "caution": "Some of these results are doubtful; see the notes after them.", "values": {"sites": {"Ba": {"Vzz_1e21_V_per_m2": -4.74, "asymmetry": 0.0, "isotope": "137Ba", "quadrupole_coupling_size_MHz": 27.1, "highest_NQR_line_MHz": 13.5}, "Pd": {"Vzz_1e21_V_per_m2": null}, "Cu": {"Vzz_1e21_V_per_m2": 6.64, "asymmetry": 0.0, "Vzz_axis": "along c", "isotope": "63Cu", "quadrupole_coupling_size_MHz": 35.3, "highest_NQR_line_MHz": 17.7}, "P": {"Vzz_1e21_V_per_m2": -4.33, "asymmetry": 0.0}}}, "structure": {"cell": {"a": 6.835, "c": 15.269}, "sites": [["Ba", "6c", 0, 0, 0.2082], ["Pd", "18h", 0.1351, 0.8649, 0.6136], ["Cu", "3a", 0, 0, 0], ["P", "3b", 0, 0, 0.5]], "relaxed_in": "r²SCAN", "starting_structure": "a calculated one from the Alexandria database"}, "ground_state": {"method": "r²SCAN", "program": "dft", "energy_above_hull_meV_per_atom": 89, "magnetic_order": "none"}, "notes_on_the_results": {"notes": ["In 10²¹ V/m², Vzz comes out as −8.4 (asymmetry 0.93) at Pd. That isn't given as a value, since it's what is left of large parts that cancel, on which our codes have disagreed.", "By Löwdin's projections, Cu's d orbitals hold 9.75 electrons, and dxy + dx²−y² − (dxz + dyz)/2 − dz² is −0.02, with z along the axis of Vzz. These counts move charge from anions to cations, so they compare only between sites with like neighbours, and to about 0.03 electron. A positive imbalance makes Vzz more positive, but uneven p orbitals, which aren't counted, often outweigh it.", "At Ba and P, a coarser mesh of k-points may change the gradient by up to a quarter, or by 0.04 × 10²¹ V/m² where it is small.", "Where the asymmetry is near 1, Vzz's sign and axis say little."]}, "run_times": {"this_property": ["r²SCAN single point with electric field gradients, 2 runs (10 atoms): 13 s (10×10×10 k-mesh) and 33 s (13×13×13 k-mesh) on 16 vCPUs (Intel Xeon).", "r²SCAN single point (10 atoms, 8×8×8 k-mesh): 43 s on 4 vCPUs (Intel Xeon).", "Together these used 15 vCPU-minutes."]}}